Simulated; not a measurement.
{"subject": "A step of wet etching: the Si–N bond of Si(NHSiH₃)₂(NH₂)–NHSiH₃, attacked in water by HF, with 3 further water molecules", "context": "The cluster is a free molecule that stands for one site of silicon nitride, with no lattice to hold it. The etchant is met in dilute HF. Clusters and etchants are crossed systematically, so this needn't be a workable etch, and one step's rate isn't a film's etch rate.", "cluster_smiles": "N[Si:1](N[SiH3])(N[SiH3])[NH:2][SiH3]", "etchant_smiles": "[FH:3]", "numbered_atoms": "1 is the centre, 2 leaves it, and 3 or an atom like it attacks. Protons on N, O, S and halogens are free to move, so the names are of the starting forms.", "total_charge": 0, "method": {"search": "A learned potential (OrbMol-v2), with a correction for the solvent that we fitted to DFT, searched at random for the complexes, intermediates and saddles, with protons passing directly or by way of the other molecules. It kept only paths on which the named etchant breaks the named bond, though a water may bind the centre too, and which leave the cluster's other bonds whole. So an attack by another of the molecules, on another bond or on a capping group may be faster. Most of that search ran on a quicker network that we taught to copy the potential, which then refined the lowest. All structures are closed shells, so no path by way of radicals, or of the solid's own electrons and holes, was searched.", "structures_and_vibrations": "B3LYP-D4 in PySCF, in a C-PCM continuum of water with SMD's radii (but at least 2 Å for metals), then converged the lowest candidates, followed each saddle downhill to both its ends by relaxations in short steps, and gave the vibrations, by differences of its forces. Its basis is def2-SVP on H to F, and def2-TZVP on heavier atoms without the main groups' f functions, with diffuse functions on N, chalcogens and halogens. Every structure, vibration and energy here is from DFT or beyond. ", "energies": "Final energies are single points by PySCF, in the def2-TZVPD basis with density fitting, in SMD's continuum of water at 25 °C, with SMD18's radii for Br and I and at least 2 Å for each metal. Elements past Kr have def2's scalar-relativistic core potentials, and there is no other relativity, no spin–orbit coupling and no counterpoise correction. The second continuum is C-PCM, with 1.2 times the van der Waals radii (1.32 Å for H, and at least 2.4 Å for metals) and no surface tensions. The values in a vacuum are on the same structures. There most ions with two or more negative charges don't bind their last electrons, which only the basis holds in. CCSD(T) is a composite estimate of its basis limit in a vacuum, with ωB97M-V's solvation energy added: Hartree–Fock in quadruple zeta, MP2's correlation extrapolated from triple and quadruple zeta (both by PySCF), and Psi4's DLPNO-CCSD(T) less its local MP2 in triple zeta, with its normal cut-offs, but for a tight one on pairs and looser ones on triples. The bases are jun-cc-pV(n+d)Z for H, B to F and Al to Cl, cc-pwCVnZ for the d block, and aug-cc-pwCVnZ less its highest diffuse shell for the heavier p block, with core potentials from Cu on. The d block's outer cores and the heavier p block's d shells are correlated, and other cores are frozen. On 14 small reactions of ours, the local approximation was 0.014 eV (0.6% of their mean size) from canonical CCSD(T) on average, and at most 0.04 eV (3%), and bound every complex a little too weakly.", "charges_and_bond_orders": "Charges, Wiberg's bond orders (both in intrinsic atomic orbitals) and frontier levels are ωB97M-V's in SMD. Atoms are numbered by their lines in that point's own structure, and angles are in degrees.", "free_energies": "A free energy adds to each method's energy the zero-point and thermal terms of a rigid rotor and harmonic oscillator, with Grimme's free-rotor entropy for soft modes, at 1 mol/L. Each state is the lowest arrangement that was found for it, with no symmetry number or entropy of conformers, so values are for one bond. Changes of conformer and of hydrogen bonds, the moves of protons away from an intermediate's centre or within the reactants' and products' complexes, and a metal's uptake of water are all taken to be fast.", "barriers_and_rates": "The barrier is the largest rise in free energy along the path, from the separate reactants, their complex, or any intermediate that is reached before that rise's top. B3LYP-D4, with estimated thermal terms, judges which minima off the path are so reached. But where such a minimum seemed deep enough to raise the barrier, and its way in lay within about 30 kJ/mol of that top, ωB97M-V at 25 °C settles it for all methods. Every method's barrier is along the path that is lowest by ωB97M-V, which needn't be its own lowest. Rates are Eyring's, with no tunnelling or recrossing. The continuum is that of pure water at 25 °C at every temperature, which is a rough stand-in for a hot or concentrated bath, and its own entropy is counted in the energy. Bringing molecules together costs a gas's entropy here, so a barrier from the separate reactants probably grows too fast with temperature, by roughly 15 kJ/mol in 100 K, and these rates give no reliable activation energy."}, "known_errors": "These calculations missed their check against measurements, in every method. On 31 measured rates of molecules in water, ωB97M-V's barriers are 13 kJ/mol (17%) off on average, which is over a hundredfold in rate. It orders 49 of 53 clearly different pairs of molecules' rates rightly, but its differences are about as far off as the measured ones are large. Against 19 etch rates of Si, Ge and their compounds, each taken as one site's barrier, it's 27 kJ/mol (30%) off, and orders only 16 of 21 clear pairs rightly, so it doesn't predict selectivities. Its 22 activation energies are 30 kJ/mol (51%) too low on average. No molecule tested an oxidation, fluoride's attack on Si, or any bond of Si or Ge but Si–O, and nothing tested HfO₂, ZrO₂, a low-k film or any III–V compound but AlN. For Si–N bonds, ωB97M-V's barriers are 38 kJ/mol (40%) too low on average against six etch rates of silicon nitride, and they wrongly make it faster than silica in dilute HF. In our own tests, three new searches in place of the one, with an earlier and less thorough way of following them up, moved 102 barriers by 4 kJ/mol (6%) on average, 13 of them by over 10, and by at most 26. Converging and vibrating the structures again in a triple-zeta basis on every atom moved 21 smaller cases' barriers by 1.2 kJ/mol (1.4%) on average, and by at most 4. The forces leave out the grid's response. Adding it, on a finer grid, moved 34 structures' free energies by 0.3 kJ/mol on average (0.4% of a typical barrier), and by at most 3.", "separate_reactants": {"about": "The zero of every level is the cluster alone at 1 mol/L, and the etchant together with its waters at 1 mol/L, each in the continuum.", "cluster": {"centre": "Si2", "centre's_charge": 1.76, "centre's_neighbours": [{"atoms": "Si2–N7", "group": "NH(Si), which leaves", "length_ang": 1.724, "bond_order": 0.75, "charge": -1.2, "hydrogen_bonds_accepted": 0}, {"atoms": "Si2–N1", "group": "NH₂", "length_ang": 1.716, "bond_order": 0.82, "charge": -1.05, "hydrogen_bonds_accepted": 0, "angle_from_the_leaving_atom": 110}, {"atoms": "Si2–N3", "group": "NH(Si)", "length_ang": 1.729, "bond_order": 0.73, "charge": -1.2, "hydrogen_bonds_accepted": 0, "angle_from_the_leaving_atom": 106}, {"atoms": "Si2–N5", "group": "NH(Si)", "length_ang": 1.72, "bond_order": 0.76, "charge": -1.19, "hydrogen_bonds_accepted": 0, "angle_from_the_leaving_atom": 109}], "highest_filled_eV": -9.426, "lowest_empty_eV": 0.859}, "etchant_with_its_waters": {"molecules": "HF + 3 H₂O", "highest_filled_eV": -11.694}}, "mechanism": "associative: the centre takes a new group, and the bond breaks afterwards", "lowest_path_found": [{"point": "the reactants' complex", "molecules": "Si₄H₁₅N₄⁺ + F⁻ + 3 H₂O", "free_energy_at_25_C_kJ_per_mol": {"ωB97M-V": 0.8, "PBE0-D3(BJ)": -5.4, "r²SCAN-D4": -5.3, "LC-ωPBE-D3(BJ)": -4.6}, "energy_without_thermal_terms_by_ωB97M-V_kJ_per_mol": -60.3, "centre": "Si2", "centre's_charge": 1.77, "centre's_neighbours": [{"atoms": "Si2–N7", "group": "NH(Si), which leaves", "length_ang": 1.7, "bond_order": 0.82, "charge": -1.18, "hydrogen_bonds_accepted": 0}, {"atoms": "Si2–N1", "group": "NH₃", "length_ang": 1.821, "bond_order": 0.58, "charge": -0.81, "hydrogen_bonds_accepted": 0, "angle_from_the_leaving_atom": 108}, {"atoms": "Si2–N3", "group": "NH(Si)", "length_ang": 1.694, "bond_order": 0.82, "charge": -1.2, "hydrogen_bonds_accepted": 0, "angle_from_the_leaving_atom": 111}, {"atoms": "Si2–N5", "group": "NH(Si)", "length_ang": 1.703, "bond_order": 0.81, "charge": -1.19, "hydrogen_bonds_accepted": 0, "angle_from_the_leaving_atom": 112}]}, {"point": "saddle 1", "what": "Between the two ends of its descents, Si2–F9 forms.", "unstable_mode_per_cm": "95i", "that_mode_mostly_changes": ["Si2–F9"], "free_energy_at_25_C_kJ_per_mol": {"ωB97M-V": 17.9, "PBE0-D3(BJ)": 24.1, "r²SCAN-D4": 15.5, "LC-ωPBE-D3(BJ)": 21.0}, "energy_without_thermal_terms_by_ωB97M-V_kJ_per_mol": -53.9, "centre": "Si2", "centre's_charge": 1.75, "centre's_neighbours": [{"atoms": "Si2–N7", "group": "NH(Si), which leaves", "length_ang": 1.707, "bond_order": 0.82, "charge": -1.16, "hydrogen_bonds_accepted": 0}, {"atoms": "Si2–N1", "group": "NH₃", "length_ang": 1.852, "bond_order": 0.55, "charge": -0.78, "hydrogen_bonds_accepted": 0, "angle_from_the_leaving_atom": 114}, {"atoms": "Si2–N3", "group": "NH(Si)", "length_ang": 1.709, "bond_order": 0.81, "charge": -1.18, "hydrogen_bonds_accepted": 0, "angle_from_the_leaving_atom": 122}, {"atoms": "Si2–N5", "group": "NH(Si)", "length_ang": 1.746, "bond_order": 0.73, "charge": -1.19, "hydrogen_bonds_accepted": 0, "angle_from_the_leaving_atom": 105}, {"atoms": "Si2–F9", "group": "F", "length_ang": 2.316, "bond_order": 0.16, "charge": -0.65, "hydrogen_bonds_accepted": 2, "angle_from_the_leaving_atom": 78}]}, {"point": "intermediate 1", "what": "an adduct", "molecules": "Si₄H₁₅N₄F + 3 H₂O", "free_energy_at_25_C_kJ_per_mol": {"ωB97M-V": -44.0, "PBE0-D3(BJ)": -36.6, "r²SCAN-D4": -46.2, "LC-ωPBE-D3(BJ)": -39.4}, "energy_without_thermal_terms_by_ωB97M-V_kJ_per_mol": -118.2, "centre": "Si2", "centre's_charge": 1.74, "centre's_neighbours": [{"atoms": "Si2–N7", "group": "NH(Si), which leaves", "length_ang": 1.763, "bond_order": 0.7, "charge": -1.16, "hydrogen_bonds_accepted": 1}, {"atoms": "Si2–N1", "group": "NH₃", "length_ang": 1.99, "bond_order": 0.44, "charge": -0.77, "hydrogen_bonds_accepted": 0, "angle_from_the_leaving_atom": 90}, {"atoms": "Si2–N3", "group": "NH(Si)", "length_ang": 1.735, "bond_order": 0.76, "charge": -1.18, "hydrogen_bonds_accepted": 0, "angle_from_the_leaving_atom": 119}, {"atoms": "Si2–N5", "group": "NH(Si)", "length_ang": 1.74, "bond_order": 0.75, "charge": -1.18, "hydrogen_bonds_accepted": 0, "angle_from_the_leaving_atom": 120}, {"atoms": "Si2–F9", "group": "F", "length_ang": 1.747, "bond_order": 0.43, "charge": -0.61, "hydrogen_bonds_accepted": 0, "angle_from_the_leaving_atom": 89}]}, {"point": "saddle 2", "what": "Between the two ends of its descents, H29 moves from O11 to N3 and H31 moves from O12 to O11.", "unstable_mode_per_cm": "873i", "that_mode_mostly_changes": ["O11–H31", "O12–H31"], "free_energy_at_25_C_kJ_per_mol": {"ωB97M-V": 24.3, "PBE0-D3(BJ)": 18.5, "r²SCAN-D4": 6.2, "LC-ωPBE-D3(BJ)": 20.7}, "energy_without_thermal_terms_by_ωB97M-V_kJ_per_mol": -40.0, "note": "By ωB97M-V, with the thermal terms, it lies under a neighbouring minimum, and so is no barrier from that side.", "centre": "Si2", "centre's_charge": 1.76, "centre's_neighbours": [{"atoms": "Si2–N7", "group": "NH(Si), which leaves", "length_ang": 1.726, "bond_order": 0.78, "charge": -1.17, "hydrogen_bonds_accepted": 0}, {"atoms": "Si2–N1", "group": "NH₃", "length_ang": 1.966, "bond_order": 0.46, "charge": -0.77, "hydrogen_bonds_accepted": 0, "angle_from_the_leaving_atom": 90}, {"atoms": "Si2–N3", "group": "NH₂(Si)", "length_ang": 1.856, "bond_order": 0.54, "charge": -0.98, "hydrogen_bonds_accepted": 0, "angle_from_the_leaving_atom": 114}, {"atoms": "Si2–N5", "group": "NH(Si)", "length_ang": 1.716, "bond_order": 0.82, "charge": -1.17, "hydrogen_bonds_accepted": 0, "angle_from_the_leaving_atom": 130}, {"atoms": "Si2–F9", "group": "F", "length_ang": 1.729, "bond_order": 0.46, "charge": -0.62, "hydrogen_bonds_accepted": 0, "angle_from_the_leaving_atom": 90}], "other_changing_bonds": [{"atoms": "N3–H29", "length_ang": 1.11, "bond_order": 0.64}, {"atoms": "O11–H29", "length_ang": 1.518, "bond_order": 0.21}, {"atoms": "O11–H31", "length_ang": 1.228, "bond_order": 0.42}, {"atoms": "O12–H31", "length_ang": 1.196, "bond_order": 0.45}]}, {"point": "intermediate 2", "what": "an adduct", "molecules": "Si₄H₁₆N₄F⁺ + OH⁻ + 2 H₂O", "free_energy_at_25_C_kJ_per_mol": {"ωB97M-V": 27.4, "PBE0-D3(BJ)": 27.5, "r²SCAN-D4": 15.5, "LC-ωPBE-D3(BJ)": 27.6}, "energy_without_thermal_terms_by_ωB97M-V_kJ_per_mol": -50.0, "centre": "Si2", "centre's_charge": 1.76, "centre's_neighbours": [{"atoms": "Si2–N7", "group": "NH(Si), which leaves", "length_ang": 1.722, "bond_order": 0.8, "charge": -1.17, "hydrogen_bonds_accepted": 0}, {"atoms": "Si2–N1", "group": "NH₃", "length_ang": 1.942, "bond_order": 0.49, "charge": -0.79, "hydrogen_bonds_accepted": 0, "angle_from_the_leaving_atom": 92}, {"atoms": "Si2–N3", "group": "NH₂(Si)", "length_ang": 1.866, "bond_order": 0.53, "charge": -0.96, "hydrogen_bonds_accepted": 0, "angle_from_the_leaving_atom": 116}, {"atoms": "Si2–N5", "group": "NH(Si)", "length_ang": 1.722, "bond_order": 0.8, "charge": -1.17, "hydrogen_bonds_accepted": 0, "angle_from_the_leaving_atom": 129}, {"atoms": "Si2–F9", "group": "F", "length_ang": 1.737, "bond_order": 0.44, "charge": -0.61, "hydrogen_bonds_accepted": 0, "angle_from_the_leaving_atom": 90}]}, {"point": "saddle 3", "what": "Between the two ends of its descents, H27 moves from N1 to O11.", "unstable_mode_per_cm": "1012i", "that_mode_mostly_changes": ["O11–H27", "N1–H27"], "free_energy_at_25_C_kJ_per_mol": {"ωB97M-V": 31.9, "PBE0-D3(BJ)": 29.4, "r²SCAN-D4": 17.7, "LC-ωPBE-D3(BJ)": 29.9}, "energy_without_thermal_terms_by_ωB97M-V_kJ_per_mol": -37.9, "centre": "Si2", "centre's_charge": 1.75, "centre's_neighbours": [{"atoms": "Si2–N7", "group": "NH(Si), which leaves", "length_ang": 1.731, "bond_order": 0.78, "charge": -1.17, "hydrogen_bonds_accepted": 0}, {"atoms": "Si2–N1", "group": "NH₃", "length_ang": 1.871, "bond_order": 0.57, "charge": -0.88, "hydrogen_bonds_accepted": 0, "angle_from_the_leaving_atom": 95}, {"atoms": "Si2–N3", "group": "NH₂(Si)", "length_ang": 1.89, "bond_order": 0.51, "charge": -0.94, "hydrogen_bonds_accepted": 0, "angle_from_the_leaving_atom": 113}, {"atoms": "Si2–N5", "group": "NH(Si)", "length_ang": 1.735, "bond_order": 0.79, "charge": -1.15, "hydrogen_bonds_accepted": 1, "angle_from_the_leaving_atom": 128}, {"atoms": "Si2–F9", "group": "F", "length_ang": 1.753, "bond_order": 0.43, "charge": -0.63, "hydrogen_bonds_accepted": 0, "angle_from_the_leaving_atom": 89}], "other_changing_bonds": [{"atoms": "N1–H27", "length_ang": 1.283, "bond_order": 0.45}, {"atoms": "O11–H27", "length_ang": 1.234, "bond_order": 0.42}]}, {"point": "intermediate 3", "what": "an adduct", "molecules": "Si₄H₁₅N₄F + 3 H₂O", "free_energy_at_25_C_kJ_per_mol": {"ωB97M-V": -9.0, "PBE0-D3(BJ)": -4.9, "r²SCAN-D4": -11.7, "LC-ωPBE-D3(BJ)": -7.3}, "energy_without_thermal_terms_by_ωB97M-V_kJ_per_mol": -77.7, "note": "It's the same molecule as intermediate 4, but for its conformer and any protons away from the centre, with a like group named as the one that leaves. So no saddle need be crossed between them.", "centre": "Si2", "centre's_charge": 1.74, "centre's_neighbours": [{"atoms": "Si2–N7", "group": "NH(Si), which leaves", "length_ang": 1.755, "bond_order": 0.72, "charge": -1.16, "hydrogen_bonds_accepted": 1}, {"atoms": "Si2–N1", "group": "NH₂", "length_ang": 1.749, "bond_order": 0.75, "charge": -0.99, "hydrogen_bonds_accepted": 1, "angle_from_the_leaving_atom": 117}, {"atoms": "Si2–N3", "group": "NH(Si)", "length_ang": 1.736, "bond_order": 0.76, "charge": -1.17, "hydrogen_bonds_accepted": 0, "angle_from_the_leaving_atom": 119}, {"atoms": "Si2–N5", "group": "NH₂(Si)", "length_ang": 2.049, "bond_order": 0.4, "charge": -0.95, "hydrogen_bonds_accepted": 0, "angle_from_the_leaving_atom": 88}, {"atoms": "Si2–F9", "group": "F", "length_ang": 1.729, "bond_order": 0.46, "charge": -0.62, "hydrogen_bonds_accepted": 0, "angle_from_the_leaving_atom": 91}]}, {"point": "intermediate 4", "what": "an adduct", "molecules": "Si₄H₁₅N₄F + 3 H₂O", "free_energy_at_25_C_kJ_per_mol": {"ωB97M-V": -11.5, "PBE0-D3(BJ)": -6.4, "r²SCAN-D4": -14.5, "LC-ωPBE-D3(BJ)": -7.7}, "energy_without_thermal_terms_by_ωB97M-V_kJ_per_mol": -80.2, "note": "It's the same molecule as intermediate 3, but for its conformer and any protons away from the centre, with a like group named as the one that leaves. So no saddle need be crossed between them.", "centre": "Si2", "centre's_charge": 1.75, "centre's_neighbours": [{"atoms": "Si2–N7", "group": "NH₂(Si), which leaves", "length_ang": 2.042, "bond_order": 0.4, "charge": -0.95, "hydrogen_bonds_accepted": 0}, {"atoms": "Si2–N1", "group": "NH₂", "length_ang": 1.757, "bond_order": 0.73, "charge": -1.0, "hydrogen_bonds_accepted": 1, "angle_from_the_leaving_atom": 89}, {"atoms": "Si2–N3", "group": "NH(Si)", "length_ang": 1.74, "bond_order": 0.75, "charge": -1.17, "hydrogen_bonds_accepted": 0, "angle_from_the_leaving_atom": 90}, {"atoms": "Si2–N5", "group": "NH(Si)", "length_ang": 1.737, "bond_order": 0.75, "charge": -1.17, "hydrogen_bonds_accepted": 0, "angle_from_the_leaving_atom": 90}, {"atoms": "Si2–F9", "group": "F", "length_ang": 1.735, "bond_order": 0.45, "charge": -0.62, "hydrogen_bonds_accepted": 0, "angle_from_the_leaving_atom": 180}], "imaginary_modes_counted_as_real_per_cm": ["3i"]}, {"point": "saddle 4", "what": "Between the two ends of its descents, Si2–N7 breaks.", "unstable_mode_per_cm": "110i", "that_mode_mostly_changes": ["Si2–N7"], "free_energy_at_25_C_kJ_per_mol": {"ωB97M-V": -4.6, "PBE0-D3(BJ)": 5.7, "r²SCAN-D4": -2.8, "LC-ωPBE-D3(BJ)": 3.1}, "energy_without_thermal_terms_by_ωB97M-V_kJ_per_mol": -67.1, "centre": "Si2", "centre's_charge": 1.8, "centre's_neighbours": [{"atoms": "Si2–N7", "group": "NH₂(Si), which leaves", "length_ang": 2.523, "bond_order": 0.17, "charge": -0.98, "hydrogen_bonds_accepted": 0}, {"atoms": "Si2–N1", "group": "NH₂", "length_ang": 1.734, "bond_order": 0.77, "charge": -1.0, "hydrogen_bonds_accepted": 1, "angle_from_the_leaving_atom": 81}, {"atoms": "Si2–N3", "group": "NH(Si)", "length_ang": 1.722, "bond_order": 0.76, "charge": -1.19, "hydrogen_bonds_accepted": 0, "angle_from_the_leaving_atom": 83}, {"atoms": "Si2–N5", "group": "NH(Si)", "length_ang": 1.713, "bond_order": 0.79, "charge": -1.18, "hydrogen_bonds_accepted": 0, "angle_from_the_leaving_atom": 83}, {"atoms": "Si2–F9", "group": "F", "length_ang": 1.675, "bond_order": 0.53, "charge": -0.61, "hydrogen_bonds_accepted": 0, "angle_from_the_leaving_atom": 175}]}, {"point": "the products' complex", "molecules": "Si₃H₁₂N₃OF + SiH₅N + 2 H₂O", "free_energy_at_25_C_kJ_per_mol": {"ωB97M-V": -73.3, "PBE0-D3(BJ)": -63.7, "r²SCAN-D4": -76.9, "LC-ωPBE-D3(BJ)": -66.6}, "energy_without_thermal_terms_by_ωB97M-V_kJ_per_mol": -147.3, "centre": "Si2", "centre's_charge": 1.79, "centre's_neighbours": [{"atoms": "Si2–N7", "group": "NH₂(Si), which leaves", "length_ang": 3.943, "bond_order": 0, "charge": -1.0, "hydrogen_bonds_accepted": 1}, {"atoms": "Si2–N1", "group": "NH₃", "length_ang": 1.971, "bond_order": 0.44, "charge": -0.77, "hydrogen_bonds_accepted": 0}, {"atoms": "Si2–N3", "group": "NH(Si)", "length_ang": 1.734, "bond_order": 0.76, "charge": -1.18, "hydrogen_bonds_accepted": 0}, {"atoms": "Si2–N5", "group": "NH(Si)", "length_ang": 1.734, "bond_order": 0.75, "charge": -1.18, "hydrogen_bonds_accepted": 0}, {"atoms": "Si2–F9", "group": "F", "length_ang": 1.735, "bond_order": 0.46, "charge": -0.62, "hydrogen_bonds_accepted": 0}, {"atoms": "Si2–O11", "group": "OH", "length_ang": 1.692, "bond_order": 0.66, "charge": -0.88, "hydrogen_bonds_accepted": 1}]}], "net_reaction": {"about": "That bond's reaction with the neutral reagent, between separate molecules in the continuum with no explicit water, each at 1 mol/L but for water, which is pure. Against eight measured equilibria, ωB97M-V's net reactions are 28 kJ/mol (109%) too favourable for the four in which HF replaces a borate's OH, and 6 (47%) off on average for the rest. Against the NBS tables (Wagman et al., J. Phys. Chem. Ref. Data 11, Suppl. 2, 1982), ωB97M-V in SMD hydrates a lone HF 14 kJ/mol (43%) too weakly, and a water 4 kJ/mol (16%) too strongly, which by itself makes the side with HF too high.", "smiles": "F + N[Si](N[SiH3])(N[SiH3])N[SiH3] >> N[SiH3] + N[Si](F)(N[SiH3])N[SiH3]", "free_energy_at_25_C_kJ_per_mol": {"ωB97M-V": -82.4, "PBE0-D3(BJ)": -76.0, "r²SCAN-D4": -86.7, "LC-ωPBE-D3(BJ)": -74.7, "CCSD(T)": -81.3}, "energy_without_thermal_terms_by_ωB97M-V_kJ_per_mol": -71.7}, "other_saddles_or_held_points": {"about": "These are the structures' own B3LYP-D4 energies, with no thermal terms, above the reactants' complex. None is on the paths above.", "list": [{"between": ["intermediate 1", "an adduct"], "is_a_saddle": true, "energy_kJ_per_mol": 32.4, "changing_bonds_ang": ["N–H 1.11", "O–H 1.51", "O–H 1.20", "O–H 1.23"]}, {"between": ["intermediate 4", "an adduct"], "is_a_saddle": true, "energy_kJ_per_mol": 39.8, "changing_bonds_ang": ["N–H 1.30", "O–H 1.22"]}, {"between": ["intermediate 3", "intermediate 1"], "is_a_saddle": true, "energy_kJ_per_mol": 40.1, "changing_bonds_ang": ["N–H 1.29", "O–H 1.22"]}, {"between": ["intermediate 4", "intermediate 1"], "is_a_saddle": true, "energy_kJ_per_mol": 41.8, "changing_bonds_ang": ["N–H 1.29", "O–H 1.95", "O–H 1.22"]}]}, "starts_in_the_search": 10115, "series": ["Si(NH₂)–NHSiH₃, with NH₂ or NHSiH₃ on the centre, in which what changes is the number of NHSiH₃ groups on the centre", "Si(NHSiH₃)₂(NH₂)–NHSiH₃ with each etchant"], "structures_ang": {"the separate cluster": ["N -1.683 1.967 0.838", "Si -0.598 0.756 0.290", "N 0.693 1.296 -0.725", "Si 1.184 0.576 -2.216", "N 0.126 0.011 1.661", "Si 1.791 -0.418 1.836", "N -1.451 -0.433 -0.621", "Si -1.485 -2.130 -0.303", "H -1.323 2.717 1.427", "H -2.371 2.342 0.186", "H 1.184 2.150 -0.459", "H 2.419 1.266 -2.667", "H 1.474 -0.873 -2.068", "H 0.166 0.707 -3.294", "H -0.473 -0.176 2.466", "H 2.691 0.764 1.925", "H 2.274 -1.250 0.705", "H 1.926 -1.196 3.094", "H -2.026 -0.116 -1.403", "H -2.265 -2.776 -1.390", "H -2.129 -2.464 0.996", "H -0.123 -2.722 -0.276"], "the reactants' complex": ["N 0.771 -1.612 -0.645", "Si 0.769 0.146 -0.170", "N -0.794 0.523 0.362", "Si -1.256 1.033 1.951", "N 1.920 0.302 1.075", "Si 3.101 1.565 1.234", "N 1.193 1.055 -1.543", "Si 0.421 2.494 -2.137", "F -1.471 -2.246 -1.862", "O -2.403 -2.919 0.478", "O -2.799 -0.017 -1.809", "O -0.004 -2.910 1.804", "H 0.696 -2.199 0.214", "H -0.084 -1.870 -1.231", "H -1.564 0.394 -0.311", "H -0.905 0.022 2.984", "H -2.726 1.225 1.946", "H -0.600 2.308 2.338", "H 1.923 -0.402 1.816", "H 2.481 2.892 0.996", "H 3.640 1.503 2.614", "H 4.226 1.414 0.274", "H 2.009 0.748 -2.078", "H -0.855 2.206 -2.843", "H 1.355 3.138 -3.091", "H 0.121 3.425 -1.022", "H 1.613 -1.903 -1.154", "H -2.091 -2.669 -0.437", "H -2.974 -2.188 0.757", "H -2.297 -0.871 -1.917", "H -2.472 0.562 -2.513", "H -0.027 -2.235 2.498", "H -0.919 -2.913 1.421"], "saddle 1": ["N -0.746 0.804 1.294", "Si -0.100 -0.606 0.282", "N 1.317 -0.180 -0.574", "Si 2.936 -0.413 -0.015", "N 0.525 -1.577 1.592", "Si 0.908 -3.260 1.605", "N -1.323 -1.567 -0.420", "Si -2.100 -1.436 -1.964", "F -0.976 0.813 -1.325", "O 0.410 3.009 -1.602", "O -3.052 1.970 -0.245", "O 0.983 3.055 1.068", "H -0.898 0.544 2.275", "H -0.079 1.612 1.289", "H 1.205 0.365 -1.425", "H 3.187 0.215 1.309", "H 3.318 -1.844 0.097", "H 3.831 0.229 -1.012", "H 0.693 -1.102 2.480", "H 1.161 -3.710 0.215", "H 2.112 -3.504 2.439", "H -0.191 -4.106 2.153", "H -1.581 -2.397 0.114", "H -3.217 -0.465 -2.046", "H -1.162 -1.221 -3.091", "H -2.719 -2.779 -2.178", "H -1.642 1.177 0.937", "H -2.901 2.926 -0.257", "H -0.155 2.192 -1.558", "H -0.180 3.717 -1.899", "H -2.334 1.589 -0.811", "H 0.850 3.123 0.089", "H 1.919 2.830 1.181"], "intermediate 1": ["N 1.543 1.178 -0.270", "Si 0.567 -0.552 -0.137", "N -0.197 -0.013 1.324", "Si -1.400 -0.859 2.217", "N 2.078 -1.413 -0.103", "Si 2.280 -3.113 0.105", "N -0.217 -0.221 -1.680", "Si -0.993 -1.441 -2.644", "F -0.299 -2.066 -0.044", "O -2.380 1.543 -0.981", "O 0.242 2.907 2.478", "O -0.515 3.336 -0.133", "H 2.144 1.337 0.545", "H 2.154 1.221 -1.091", "H 0.027 0.911 1.696", "H -2.636 -1.143 1.438", "H -1.789 0.013 3.360", "H -0.938 -2.153 2.786", "H 2.947 -0.885 -0.149", "H 1.717 -3.928 -1.003", "H 3.746 -3.373 0.148", "H 1.699 -3.633 1.371", "H 0.176 0.534 -2.242", "H -1.274 -0.823 -3.968", "H -2.287 -1.870 -2.061", "H -0.167 -2.651 -2.883", "H 0.906 1.989 -0.325", "H -2.911 1.174 -0.259", "H -1.690 0.857 -1.168", "H -0.090 3.144 1.581", "H -0.525 3.011 3.062", "H -1.276 2.776 -0.433", "H -0.644 4.207 -0.536"], "saddle 2": ["N 0.495 0.292 -1.379", "Si -0.179 0.562 0.448", "N -1.469 -0.735 0.134", "Si -2.953 -0.219 -0.756", "N 1.312 0.020 1.102", "Si 1.706 -0.119 2.781", "N -0.689 2.159 0.035", "Si -1.420 3.313 1.103", "F -0.835 0.762 2.035", "O 3.636 -1.030 -0.656", "O -0.543 -2.949 -0.933", "O 1.611 -2.306 -1.830", "H -0.199 0.471 -2.111", "H 1.261 0.949 -1.561", "H -1.766 -1.077 1.058", "H -2.509 0.333 -2.051", "H -3.774 -1.432 -0.950", "H -3.666 0.784 0.057", "H 2.070 -0.258 0.472", "H 1.640 1.173 3.511", "H 3.108 -0.609 2.850", "H 0.850 -1.091 3.509", "H -0.485 2.518 -0.895", "H -1.621 4.553 0.308", "H -0.568 3.652 2.271", "H -2.743 2.878 1.615", "H 0.889 -0.658 -1.569", "H 3.884 -0.309 -1.254", "H -1.065 -1.647 -0.354", "H -1.121 -3.243 -1.652", "H 0.546 -2.672 -1.429", "H 1.677 -2.532 -2.768", "H 2.921 -1.531 -1.141"], "intermediate 2": ["N 1.051 0.248 -1.569", "Si 0.146 0.820 0.051", "N -0.890 -0.731 -0.014", "Si -2.542 -0.700 0.724", "N 1.604 0.678 0.955", "Si 1.791 0.892 2.663", "N -0.505 2.208 -0.734", "Si -1.397 3.499 0.003", "F -0.714 1.233 1.502", "O 0.802 -2.743 0.987", "O 1.627 -2.423 -1.414", "O -0.768 -2.347 -2.402", "H 0.446 0.281 -2.396", "H 1.846 0.860 -1.778", "H -0.325 -1.474 0.483", "H -3.229 0.533 0.305", "H -3.233 -1.886 0.170", "H -2.413 -0.824 2.186", "H 2.453 0.402 0.466", "H 1.461 2.267 3.119", "H 3.224 0.640 2.968", "H 0.978 -0.058 3.464", "H -0.258 2.371 -1.709", "H -2.733 3.085 0.498", "H -1.596 4.529 -1.050", "H -0.671 4.132 1.133", "H 1.419 -0.748 -1.520", "H 1.208 -2.718 0.043", "H -0.962 -1.134 -0.975", "H 2.369 -2.903 -1.808", "H 0.205 -2.464 -2.125", "H -0.738 -1.930 -3.276", "H 0.347 -3.596 1.050"], "saddle 3": ["N 0.416 0.619 -1.524", "Si 0.023 0.607 0.305", "N -1.067 -0.916 0.050", "Si -2.846 -0.582 -0.133", "N 1.682 0.361 0.748", "Si 2.333 0.463 2.354", "N -0.869 2.090 0.274", "Si -1.514 2.964 1.623", "F -0.399 0.434 1.997", "O -0.849 -2.509 -2.347", "O 1.545 -1.437 -2.434", "O 2.113 -2.598 -0.075", "H -0.418 0.735 -2.108", "H 1.008 1.424 -1.751", "H -0.929 -1.534 0.860", "H -2.989 0.234 -1.352", "H -3.498 -1.899 -0.286", "H -3.313 0.110 1.079", "H 2.373 0.432 0.001", "H 1.964 1.709 3.071", "H 3.813 0.441 2.211", "H 1.943 -0.692 3.201", "H -0.915 2.584 -0.615", "H -2.046 4.244 1.085", "H -0.493 3.294 2.651", "H -2.629 2.263 2.306", "H 1.028 -0.405 -1.999", "H -0.785 -3.451 -2.132", "H -0.810 -1.493 -0.782", "H 1.998 -2.257 -1.002", "H 2.088 -1.228 -3.208", "H 1.949 -1.796 0.451", "H 0.092 -2.211 -2.520"], "intermediate 3": ["N -1.538 -0.985 0.708", "Si 0.107 -0.551 0.304", "N 1.185 -1.593 -0.571", "Si 2.281 -2.730 0.131", "N -0.559 0.242 -1.463", "Si -1.267 -0.777 -2.759", "N 0.651 1.053 0.761", "Si 1.193 1.471 2.358", "F 0.684 -1.192 1.803", "O -2.438 2.343 -0.744", "O -2.718 1.306 1.776", "O 3.064 1.298 -0.896", "H -2.211 -1.178 -0.030", "H -1.626 -1.709 1.420", "H 1.273 -1.501 -1.579", "H 3.313 -2.112 1.005", "H 2.990 -3.392 -0.997", "H 1.601 -3.787 0.922", "H 0.246 0.750 -1.853", "H -1.840 0.106 -3.798", "H -2.322 -1.613 -2.151", "H -0.182 -1.606 -3.322", "H 0.246 1.844 0.261", "H 2.496 0.840 2.680", "H 0.235 1.135 3.443", "H 1.380 2.947 2.369", "H -1.238 0.996 -1.217", "H -2.590 2.074 0.196", "H -1.993 3.203 -0.691", "H -3.632 1.084 2.007", "H -2.310 0.446 1.464", "H 3.243 0.403 -1.221", "H 2.276 1.186 -0.316"], "intermediate 4": ["N 1.424 1.227 0.636", "Si 0.765 -0.384 0.396", "N 1.817 -1.755 0.189", "Si 2.324 -2.838 1.432", "N -0.963 -0.543 0.340", "Si -1.995 -0.844 1.687", "N 0.785 -0.059 -1.620", "Si 0.326 -1.358 -2.770", "F 0.739 -0.658 2.109", "O -1.195 1.886 -2.354", "O -0.613 2.847 1.610", "O -2.654 2.558 -0.147", "H 1.867 1.707 -0.146", "H 2.035 1.309 1.448", "H 2.245 -1.930 -0.717", "H 3.155 -3.886 0.778", "H 3.162 -2.209 2.489", "H 1.192 -3.518 2.112", "H -1.459 -0.354 -0.527", "H -3.388 -0.886 1.162", "H -1.730 -2.145 2.355", "H -1.951 0.207 2.738", "H 1.726 0.275 -1.862", "H -0.972 -1.916 -2.343", "H 1.389 -2.384 -2.743", "H 0.219 -0.770 -4.124", "H 0.157 0.753 -1.807", "H -1.742 2.174 -1.579", "H -0.858 2.707 -2.743", "H 0.114 2.260 1.239", "H -0.868 2.422 2.444", "H -1.942 2.695 0.533", "H -3.111 3.409 -0.215"], "saddle 4": ["N 1.626 1.297 1.155", "Si 0.926 -0.275 0.949", "N 1.965 -1.542 0.420", "Si 1.777 -3.239 0.663", "N -0.747 -0.417 0.608", "Si -2.016 -0.695 1.744", "N 1.027 0.430 -1.472", "Si 0.860 -0.946 -2.554", "F 0.782 -0.635 2.578", "O -2.006 0.505 -2.050", "O -0.532 3.083 1.331", "O -2.615 2.569 -0.354", "H 2.192 1.694 0.409", "H 2.116 1.421 2.042", "H 2.811 -1.250 -0.069", "H 1.996 -3.986 -0.604", "H 2.727 -3.796 1.665", "H 0.397 -3.484 1.145", "H -1.077 -0.222 -0.338", "H -3.292 -0.680 0.983", "H -1.903 -2.009 2.431", "H -2.098 0.344 2.805", "H 1.925 0.902 -1.596", "H -0.087 -1.938 -2.005", "H 2.203 -1.556 -2.689", "H 0.393 -0.540 -3.905", "H 0.297 1.136 -1.591", "H -2.280 1.260 -1.473", "H -2.800 -0.041 -2.144", "H 0.248 2.463 1.258", "H -0.160 3.972 1.224", "H -1.840 2.770 0.232", "H -2.817 3.405 -0.801"], "the products' complex": ["N 0.832 -0.900 -1.614", "Si -0.399 0.529 -1.044", "N -0.819 0.854 -2.695", "Si -1.936 2.045 -3.255", "N -1.272 -0.593 -0.051", "Si -2.745 -0.277 0.792", "N 1.264 -0.188 2.459", "Si 0.092 -0.833 3.569", "F -1.430 1.822 -0.519", "O 3.631 0.482 -0.333", "O 0.961 1.287 -0.380", "O 2.454 -1.924 0.650", "H 0.346 -1.644 -2.123", "H 2.035 0.330 2.885", "H -0.399 0.288 -3.430", "H -1.986 1.926 -4.738", "H -3.317 1.855 -2.742", "H -1.532 3.439 -2.931", "H 3.464 -0.426 -0.013", "H -2.591 0.673 1.924", "H -3.216 -1.570 1.355", "H -3.821 0.250 -0.087", "H 0.913 0.359 1.668", "H 0.845 -1.526 4.643", "H -0.793 0.182 4.201", "H -0.763 -1.804 2.848", "H 1.558 -0.543 -2.243", "H 1.332 -1.350 -0.829", "H 2.725 0.860 -0.377", "H -0.953 -1.558 -0.003", "H 0.775 2.159 -0.002", "H 2.704 -2.788 1.010", "H 2.041 -1.416 1.403"]}, "run_times": ["search by a learned potential (OrbMol-v2) plus a model of solvation (33 atoms): 1,132 s on 32 vCPUs (AMD EPYC).", "convergence of saddles, with the descents to their ends, by B3LYP-D4 in C-PCM water, in PySCF, 8 runs (33 atoms): 615 to 1,158 s each on 16 vCPUs (AMD EPYC).", "relaxation of the lowest candidates by B3LYP-D4 in C-PCM water, in PySCF, 7 runs (33 atoms): 55 to 628 s each on 16 vCPUs (AMD EPYC, Intel Xeon).", "vibrations by B3LYP-D4 in C-PCM water, in PySCF, 10 runs (33 atoms): 866 to 1,100 s each on 32 vCPUs (AMD EPYC, Intel Xeon).", "def2-TZVPD single points in PySCF, in four functionals in SMD water, and in ωB97M-V also in C-PCM and a vacuum, 13 runs (33 atoms): 543 to 827 s each on 8 vCPUs (AMD EPYC, Intel Xeon).", "search by a learned potential (OrbMol-v2) plus a model of solvation, 4 runs (11 to 22 atoms): 125 to 445 s each on 16 vCPUs (AMD EPYC).", "relaxation of the lowest candidates by B3LYP-D4 in C-PCM water, in PySCF, 2 runs (17 to 22 atoms): 163 to 413 s each on 8 vCPUs (AMD EPYC).", "vibrations by B3LYP-D4 in C-PCM water, in PySCF, 2 runs (17 to 22 atoms): 304 to 444 s each on 16 vCPUs (AMD EPYC).", "relaxation of the lowest candidates by B3LYP-D4 in C-PCM water, in PySCF, 7 runs (2 to 11 atoms): 12 to 117 s each on 4 vCPUs (AMD EPYC, Intel Xeon).", "vibrations by B3LYP-D4 in C-PCM water, in PySCF, 4 runs (2 to 11 atoms): 7 to 113 s each on 4 vCPUs (AMD EPYC, Intel Xeon).", "def2-TZVPD single points in PySCF, in four functionals in SMD water, and in ωB97M-V also in C-PCM and a vacuum, 6 runs (2 to 22 atoms): 11 to 417 s each on 4 vCPUs (AMD EPYC, Intel Xeon).", "search by a learned potential (OrbMol-v2) plus a model of solvation, 2 runs (2 to 7 atoms): 11 to 22 s each on 4 vCPUs (AMD EPYC)."]}